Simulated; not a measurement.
{"formula": "Y2Cu4Zn5", "space_group": "Immm", "property": "optical response and colour of a metal", "method": {"name": "r²SCAN", "program": "dft", "known_error": "In our tests on 21 metals, its reflectance near 633 nm missed the measured one by 4 percentage points in the median, but by 19 to 28 in copper, TiN and AuAl₂, and in an earlier test by 38 in VN."}, "notes": ["The spectrum is that of independent particles, without local fields or spin–orbit coupling. The free electrons' damping isn't calculated, but taken as 0.1 eV. The transitions between bands are smeared by 0.1 eV, and their lifetimes, which would smooth peaks and dips, are left out.", "A reflectance is a flat surface's at normal incidence, and the colour is that of its mirror reflection in daylight. They and ε are means over polarisations. The film is free-standing and has that mean ε, and the sunlight is AM1.5G. The sphere is far smaller than the wavelength, and a value for a range is a mean over photon energy.", "r²SCAN puts the filled d bands of Cu too high, so any transitions from them begin too low, in a true metal by some tenths of an eV.", "The lowest plasmon is taken as the first energy at which ε₁ rises through zero with an ε₂ under 2, or under 5 if that zero is sharp. The strongest peak of energy loss can lie far higher. Over 8 eV ε₁ often grazes zero, so the plasmon can be many eV wide, and another zero could have counted. Its energy hasn't been tested against measurement."], "values": {"unscreened_plasma_energy_of_free_electrons_eV": 4.3, "least_unscreened_plasma_energy_over_polarisations_eV": 3.74, "polarisation_of_plasmon_and_onset": "along c", "lowest_plasmon_eV": 12.68, "interband_onset_eV": null, "reflectance_percent": {"450 nm": 51, "550 nm": 67, "633 nm": 70, "650 nm": 70}, "permittivity_at_633_nm": {"ε1": -13, "ε2": 15}, "interband_ε2": {"0.5 eV": 107, "0.75 eV": 72, "1 eV": 41, "1.25 eV": 30, "1.5 eV": 27, "2 eV": 14, "3 eV": 7.5, "5 eV": 7.9}, "plasmonic_quality_−ε1/ε2_at_633_nm": 0.85, "colour_CIELAB": {"L*": 85, "a*": -2, "b*": 14, "C*": 14}, "sunlight_absorbed_by_an_opaque_piece_percent": 32, "daylight_through_a_10_nm_film_percent": 34, "width_of_hyperbolic_range_eV": 0.0, "absorption_of_a_small_sphere_in_water_um2_per_um3": {"400 to 700 nm": 26, "700 to 1350 nm": 3.8}, "mean_interband_ε2_from_800_to_2500_nm": 50}, "structure": {"cell": {"a": 5.095, "b": 8.358, "c": 8.45}, "sites": [["Y", "4i", 0, 0, 0.2359], ["Cu", "8l", 0, 0.3354, 0.2553], ["Zn", "2b", 0, 0.5, 0.5], ["Zn", "8n", 0.2455, 0.2798, 0]], "relaxed_in": "r²SCAN", "starting_structure": "a calculated one from the Alexandria database"}, "ground_state": {"method": "r²SCAN", "program": "dft", "energy_above_hull_meV_per_atom": 84, "magnetic_order": "none"}, "notes_on_the_results": {"notes": ["The free electrons' plasma energy is 4.30 eV (4.4 along a, 3.7 along b and 4.7 along c). The plasmon is given for light polarised along c, where the crystal conducts best. That polarisation's ε₁ first rises through zero at 3.13 eV, but with an ε₂ of 5.1 that is too damped to count as a plasmon. The lowest zero that is sharp, or has little loss, is the plasmon at 12.68 eV.", "Up to 8 eV, the mean ε₂ of the transitions between bands has a local peak of 10 at 4.2 eV. For light polarised along c, the ε₂ of the transitions between bands is already over 1 at 0.3 eV, the lowest energy that is looked at, so no onset is given. A clear window, in which it stays under 1 just above the plasmon, is looked for only where the plasmon lies under 5 eV.", "At 633 nm, depending on the polarisation, it reflects 71% along a, 67% along b and 72% along c, a contrast of 5 points.", "Between 0.5 and 5 eV, a small sphere of it in water absorbs with its most prominent peak at 2.84 eV, where its cross-section for each volume is 43 μm² per μm³ and ε is −2.8 + 5.0i for the polarisation that absorbs most. By 5 eV that cross-section has risen further, to 68. The sphere's plasmon needs ε₁ near −3.5 and a small ε₂.", "From 3.13 eV to 4.45 eV, ε₁ is negative for one polarisation and positive for another. But to count as hyperbolic it has to be larger in size than ε₂ in both, and no such range is 0.05 eV wide. Within that stretch it comes nearest at 3.92 eV, where ε is −3.4 + 11i along a, 1.2 + 8.7i along b and 2.5 + 8.4i along c."]}, "run_times": {"this_property": ["r²SCAN single point with independent-particle optics (11 atoms, 320 k-points, 80-point k-mesh for the optics, 145 bands, k·p interpolation between the k-points): 93 s on 4 vCPUs (AMD EPYC)."]}}